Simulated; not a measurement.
{"formula": "Sr3Os2O10", "space_group": "C2/m", "property": "spin–orbit splittings at the band edges", "method": {"name": "r²SCAN with spin–orbit coupling", "program": "dft", "known_error": "In our tests on 11 semiconductors with no atom heavier than tellurium, r²SCAN's split-off energies were typically 5% under the measured ones (in Carrier and Wei, arXiv:cond-mat/0403409), while its gaps are usually too narrow, and its spin splittings have had only one test against measurement (Sakano et al., arXiv:1205.3005)."}, "notes": ["The bands, and so the gap, were made self-consistent with spin–orbit coupling, with no atom moved.", "The crystal has an inversion, which with time reversal keeps every level twofold, so no band's spins are split.", "Coordinates of k are in the reciprocal axes of the conventional cell."], "values": {"r²SCAN_gap_without_the_coupling_eV": 0.57, "r²SCAN_gap_with_the_coupling_eV": 0.54, "valence_top_at": "near k = (0.54, 0.13, −0.17)", "conduction_bottom_at": "near k = (0, 0.83, 0)", "valence_spin_splitting_meV": 0, "valence_spin_splitting_coefficient_α_eV_Å": 0, "conduction_spin_splitting_meV": 0, "conduction_spin_splitting_coefficient_α_eV_Å": 0}, "structure": {"cell": {"a": 8.076, "b": 7.977, "c": 7.11, "beta": 115.01}, "sites": [["Sr", "2a", 0, 0, 0], ["Sr", "4h", 0, 0.2592, 0.5], ["Os", "4i", 0.3545, 0, 0.812], ["O", "4i", 0.1054, 0, 0.7203], ["O", "4i", 0.3147, 0, 0.528], ["O", "4i", 0.3619, 0, 0.09], ["O", "8j", 0.1189, 0.2769, 0.1949]], "relaxed_in": "r²SCAN", "starting_structure": "a guess, made by putting other elements into another crystal's structure, and relaxing or resizing it with learned potentials"}, "ground_state": {"method": "r²SCAN", "program": "dft", "energy_above_hull_meV_per_atom": 0, "magnetic_order": "none"}, "notes_on_the_results": {"notes": ["Without the coupling, neither edge is a threefold level that lies clear of the other bands, so no split-off energy is given.", "The remaining notes are on the crystal's structure and ground state.", "At its size, the gap in r²SCAN is typically 20 to 40% too narrow, by our tests, and can be under half the real one."]}, "run_times": {"this_property": ["r²SCAN+SOC single point with band energies (15 atoms, 100 k-points, with a search for the band edges over many further k-points): 20 s on 16 vCPUs (AMD EPYC)."]}}